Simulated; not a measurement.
{"formula": "Sr6PdAu", "space_group": "R-3", "property": "magnetic moments under pressure", "method": {"name": "r²SCAN, from cells of slightly less and more volume with the shape and atoms relaxed, at 0 K", "program": "dft", "known_error": "In our tests of r²SCAN on three strongly magnetic metals, the net moment's fall with pressure was within 12% of the measured one in two of them, but three times too small in YFe₂, and in 29 crystals whose d ln m/d ln V was 1 or more, another meta-GGA found no magnetic order in half, and typically differed by a factor of two in the rest."}, "notes": ["The values leave out spin–orbit coupling."], "caution": "The crystal's structure or ground state is in some doubt; see the notes after the results.", "structure": {"cell": {"a": 7.555, "c": 21.745}, "sites": [["Sr", "18f", 0.0055, 0.3286, 0.0821], ["Pd", "3a", 0, 0, 0], ["Au", "3b", 0, 0, 0.5]], "relaxed_in": "r²SCAN", "starting_structure": "a calculated one from the Alexandria database"}, "values": {"log_moment_slope_with_log_volume": -0.6, "hydrostatic_bulk_modulus_GPa": 18.0}, "ground_state": {"method": "r²SCAN", "program": "dft", "energy_above_hull_meV_per_atom": 4, "magnetic_order": "ferromagnetic", "kind_of_order_is_decided_in_this_method": false}, "notes_on_the_results": {"notes": ["With 2% less and more volume (steps of 0.02 in ln V), and the shape and atoms relaxed, in the same magnetic order, the pressure changes by +0.37 and −0.35 GPa, which is a bulk modulus of 18.0 GPa. Each 1% of volume changes a by 0.38% and c by 0.25%.", "The integral of the spin density's size, which is 0.18 μB per atom, changes by +1.46% when squeezed and by −0.94% when stretched, so d ln m/d ln V is −0.60. The net moment changes by +0.008 and −0.011 μB per formula unit.", "The remaining notes are on the crystal's structure and ground state.", "The magnetic order is undecided, since no order with opposed spins was tried. DFT often gives a metal weak moments that the real one lacks, so this one's may not be real."]}, "run_times": {"this_property": ["r²SCAN relaxation in a fixed cell, 5 runs (8 atoms, 320 k-points, spin-polarised): from 43 s (1 step) to 86 s (2 steps) on 16 vCPUs, summing to 4.7 min."]}}